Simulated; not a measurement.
{"title": "On HfF₄(100), one Hf atom takes 1 NH₃", "sort": "ligand addition", "process": "A model of a step in thermal atomic layer etching. Materials and reagents are varied systematically, so this pair needn't be a known or workable etch.", "surface": "HfF₄(100). The reacting atom is one of the top Hf atoms, chosen for its low coordination. It starts with 6 F as neighbours, of which 1 F is terminal.", "notation": "Each energy is that of its equation's right side less the left, so it's negative where energy is released. What isn't in square brackets is a gas.", "series": [{"series": "On fluorides and fluorinated surfaces, a metal atom takes 1 NH₃", "what_changes": "the surface", "here": "HfF₄(100)"}, {"series": "On surfaces of HfF₄, a metal atom takes 1 NH₃", "what_changes": "the face or the site", "here": "HfF₄(100)"}, {"series": "On HfF₄(100), one Hf atom takes 1 of a neutral base", "what_changes": "the ligand", "here": "NH₃"}, {"series": "On HfF₄(100), one Hf atom takes one NH₃ after another", "what_changes": "their number", "here": 1}], "method": {"slab": "The slab was cut from the crystal, at r²SCAN+rVV10's lattice, as a stoichiometric and nonpolar one whose ending the learned potential PET-MAD chose. Both its sides were relaxed in r²SCAN+rVV10 before its lowest atoms were held. For this record DFT relaxed all but the 54 held atoms of the slab's 160 (Hf₃₂F₁₂₈), in a periodic cell of 12.51 by 12.51 Å at 104° (1.52 nm²) that is 32.5 Å high.", "dft": "Plane-wave PAW DFT in our DFT code, with a cutoff of 570 eV (around which the plane waves fade out), the Γ point alone, Gaussian smearing of 0.02 eV and a dipole correction. Each gas is one molecule in a box, at the same cutoff. Structures were converged on r²SCAN+rVV10's own forces, to 0.03 eV/Å unless a doubt says otherwise, by our optimiser, in which a learned potential only chooses the next point. Each energy is then a single point with a search for lower electronic states, magnetic ones included. The values in HSE06-D3(BJ), rev-vdW-DF2, RPBE and ωB97M-V are such single points on r²SCAN+rVV10's structures, and not those methods' own minima or saddles. RPBE has no dispersion term, so can put a state that dispersion binds, as it does a large adsorbed molecule, far too high.", "search": "Each changed surface was searched with the potential PET-MAD-S 1.6, learned from r²SCAN without spin, with D3(BJ) added, in 144 to 480 relaxations from random starts, short hot dynamics, ligands placed anew and hops of anions. Only forms in which every ligand is whole and bonded to the reacting atom, and no other metal atom has moved by over 1.6 Å, were counted. Those counts include a deeper search, from new starts and with more moves of anions, for the surface without its Hf atom and 4 F. The vacancy was also searched without the limit on moves, which gained 0.1 eV at most. Molecules' shapes and spins were searched with the learned potential OrbMol-v2. DFT relaxed the lowest one or few of each, and its own lowest is given. A lower form may exist.", "crystal": "The bulk crystal is HfF₄ in the space group C2/c, relaxed in r²SCAN+rVV10, with a 3×3×4 mesh of k-points."}, "known_errors": ["This sort of step hasn't been checked against measurements on surfaces.", "A search with twice the effort and another seed led DFT to a form of one of the changed surfaces over 0.1 eV lower in 11 of 46 repeated cases (by up to 1.33 eV). Those repeats were made without any deeper search. On halides, slabs with 1.5 to 2.1 times the atoms changed 12 cases' energies by 0.076 eV on average (2.1% of their mean size), and by at most 0.22. VASP, on the same structures and where it found the same total moments, changed 26 cases' energies by 0.035 eV on average (1.3% of their mean size), and by at most 0.18. A finer k-mesh changed 24 cases' energies by 0.007 eV on average (0.2% of their mean size), and by at most 0.08.", "With two or more ligands on the atom, one search alone can miss a far lower form. ", "Molecules and crystals passed our check of the changes between like cases, against measured or tabulated enthalpies, which include the vibrations that these energies lack. r²SCAN+rVV10's mean errors, with their shares of the enthalpies' mean size, were 0.17 eV (5%) for 19 sublimations of halides, 0.10 eV (9%) for 13 gaseous dimers and adducts, 0.31 eV (33%) for 9 gas reactions that each exchange two to four F for Cl (half of it from InF₃ alone) and 0.33 eV (35%) for 4 reactions that form gaseous acetylacetonates. In the first two groups its values mostly lie above the enthalpies. On r²SCAN+rVV10's structures the four shares were 4, 8, 50 and 52% in HSE06-D3(BJ); 11, 10, 39 and 46% in rev-vdW-DF2; 43, 42, 41 and 53% in RPBE; 4, 5, 35 and 24% in ωB97M-V.", "Energies are electronic ones, extrapolated to no smearing, with no zero-point, thermal or entropy terms and no spin–orbit coupling. They hold for this slab and coverage, and the slab's size wasn't varied for this case.", "These are differences between minima. No barrier was calculated, nor any decomposition of the ligands, and each gas is the one written molecule, though some would condense or form larger ones."], "values": [{"quantity": "energy to take up the last ligand", "definition": "[the starting surface] + NH₃ → [the surface with 1 NH₃ on its Hf atom]", "eV": {"r²SCAN+rVV10": -1.73, "HSE06-D3(BJ)": -1.64, "rev-vdW-DF2": -1.52, "RPBE": -0.9, "ωB97M-V": -1.73}, "agreement": "The 4 methods with dispersion agree on the sign, and span 0.21 eV, or 12% of r²SCAN+rVV10's value. RPBE, without dispersion, has the same sign as r²SCAN+rVV10."}, {"quantity": "energy for the atom to leave with its ligands", "definition": "[the surface with 1 NH₃ on its Hf atom] → [the surface without its Hf atom and 4 F] + HfF₄(NH₃)", "eV": {"r²SCAN+rVV10": 4.25, "HSE06-D3(BJ)": 3.81, "rev-vdW-DF2": 3.22, "RPBE": 0.96, "ωB97M-V": 4.3}, "agreement": "The 4 methods with dispersion agree on the sign, and span 1.08 eV, or 25% of r²SCAN+rVV10's value. RPBE, without dispersion, has the same sign as r²SCAN+rVV10."}, {"quantity": "energy for the atom to leave as its plain halide", "definition": "[the starting surface] → [the surface without its Hf atom and 4 F] + HfF₄", "eV": {"r²SCAN+rVV10": 3.65, "HSE06-D3(BJ)": 3.23, "rev-vdW-DF2": 2.69, "RPBE": 0.81, "ωB97M-V": 3.69}, "agreement": "The 4 methods with dispersion agree on the sign, and span 1.00 eV, or 27% of r²SCAN+rVV10's value. RPBE, without dispersion, has the same sign as r²SCAN+rVV10."}, {"quantity": "energy of the whole removal from this site", "definition": "[the starting surface] + NH₃ → [the surface without its Hf atom and 4 F] + HfF₄(NH₃)", "eV": {"r²SCAN+rVV10": 2.52, "HSE06-D3(BJ)": 2.17, "rev-vdW-DF2": 1.7, "RPBE": 0.07, "ωB97M-V": 2.57}, "agreement": "The 4 methods with dispersion agree on the sign, and span 0.87 eV, or 35% of r²SCAN+rVV10's value. RPBE, without dispersion, has the same sign as r²SCAN+rVV10."}, {"quantity": "energy of the whole removal from the bulk crystal", "definition": "[one Hf atom's share of the bulk crystal] + NH₃ → HfF₄(NH₃)", "eV": {"r²SCAN+rVV10": 1.6, "HSE06-D3(BJ)": 1.32, "rev-vdW-DF2": 0.99, "RPBE": -0.25, "ωB97M-V": 1.66}, "agreement": "The 4 methods with dispersion agree on the sign, and span 0.67 eV, or 42% of r²SCAN+rVV10's value. RPBE, without dispersion, has the opposite sign to r²SCAN+rVV10."}], "states": {"about": "All of these are r²SCAN+rVV10's, unless a key names another method. An atom's number is its place in the cell, and a bonded neighbour is any atom within about 1.3 times the sum of the covalent radii. A slab's gap and edges are those of the whole thin slab at its k-points, surface states and underside included, so they aren't the material's own. Where a molecule has no bound empty level, its LUMO is a state of its box. The dipole is the whole cell's, and is positive where its positive end is on top. Numbers differ from state to state. Positions are those of the reacting atom, its ligands and their bonded neighbours, or of the atoms around a vacancy, with the vacuum along +z.", "each": [{"state": "the starting surface", "formula": "Hf₃₂F₁₂₈", "bonded_neighbours_Å": {"Hf30": "F148 1.87, F128 2.01, F134 2.02, F117 2.02, F139 2.04, F109 2.11"}, "bonds_that_tie_it_to_the_surface_Å": {"Hf30": [2.01, 2.02, 2.02, 2.04, 2.11]}, "bader_charges_e": {"Hf30": 2.91}, "gap_eV": {"r²SCAN+rVV10": 6.05, "HSE06-D3(BJ)": 7.61}, "band_edges_from_the_vacuum_eV": {"r²SCAN+rVV10": {"highest_filled": -10.83, "lowest_empty": -4.78}, "HSE06-D3(BJ)": {"highest_filled": -11.99, "lowest_empty": -4.38}}, "dipole_e_Å": 0.0, "positions_Å": "Hf30 4.20 6.51 17.83; F109 5.38 6.00 16.17; F117 4.10 4.52 18.15; F128 5.95 7.34 18.35; F134 3.69 8.34 17.14; F139 2.76 6.08 16.46; F148 3.32 6.80 19.46"}, {"state": "the surface with 1 NH₃ on its Hf atom", "formula": "Hf₃₂NH₃F₁₂₈", "other_starts_relaxed_by_dft_lie_higher_by_eV": [0.07, 0.07], "bonded_neighbours_Å": {"Hf30": "F148 1.88, F128 2.06, F117 2.08, F134 2.08, F139 2.09, F109 2.10, N161 2.33"}, "bonds_that_tie_it_to_the_surface_Å": {"Hf30": [2.06, 2.08, 2.08, 2.09, 2.1]}, "ligands'_bonds_to_metal_atoms_Å": ["NH₃: N161–Hf30 2.33"], "rise_from_its_starting_place_Å": 0.04, "bader_charges_e": {"Hf30": 2.9, "N161": -1.17, "sum over the ligands": 0.14}, "gap_eV": {"r²SCAN+rVV10": 5.98, "HSE06-D3(BJ)": 7.41}, "band_edges_from_the_vacuum_eV": {"r²SCAN+rVV10": {"highest_filled": -10.26, "lowest_empty": -4.29}, "HSE06-D3(BJ)": {"highest_filled": -11.28, "lowest_empty": -3.88}}, "dipole_e_Å": 0.42, "positions_Å": "Hf30 4.26 6.50 17.87; F109 5.45 5.93 16.24; F117 3.82 4.49 18.14; F128 5.76 7.91 18.01; F134 3.50 8.30 17.14; F139 2.83 6.03 16.42; F148 3.32 6.85 19.46; N161 5.88 5.58 19.27; H162 5.45 5.54 20.19; H163 6.74 6.13 19.38; H164 6.14 4.62 19.07"}, {"state": "NH₃", "formula": "NH₃", "bader_charges_e": {"N1": -1.05}}, {"state": "the surface without its Hf atom and 4 F", "formula": "Hf₃₁F₁₂₄", "other_starts_relaxed_by_dft_lie_higher_by_eV": [0.05, 0.13, 0.31], "bonded_neighbours_Å": {"F136": "Hf30 1.91", "F115": "Hf24 1.88", "Hf21": "F126 1.88, F138 1.89, F108 2.01, F109 2.11, F125 2.13, F112 2.14", "Hf24": "F115 1.88, F140 1.89, F141 2.03, F116 2.07, F121 2.11, F130 2.13", "Hf29": "F143 1.86, F129 2.03, F123 2.05, F128 2.06, F127 2.06, F137 2.08", "Hf22": "F52 2.02, F50 2.03, F112 2.04, F53 2.04, F45 2.08, F118 2.08, F111 2.09", "F126": "Hf21 1.88", "Hf25": "F139 1.88, F131 1.91, F122 2.13, F141 2.14, F117 2.15, F114 2.16, F108 2.20"}, "gap_eV": {"r²SCAN+rVV10": 5.8, "HSE06-D3(BJ)": 7.39}, "dipole_e_Å": -0.1, "positions_Å": "Hf21 -1.84 -3.47 17.81; Hf22 -2.16 -6.42 15.01; Hf24 2.93 2.53 17.92; Hf25 -0.41 0.39 17.89; Hf29 2.57 10.26 16.90; F115 2.97 4.06 19.01; F126 -1.27 -4.56 19.22; F136 2.88 6.15 16.21"}, {"state": "HfF₄(NH₃)", "formula": "HfNH₃F₄", "bonded_neighbours_Å": {"Hf1": "F3 1.90, F4 1.91, F2 1.91, F5 1.91, N6 2.42"}, "bader_charges_e": {"Hf1": 2.79, "F2": -0.72, "F3": -0.71, "F4": -0.72, "F5": -0.72, "N6": -1.13}, "homo_lumo_gap_eV": {"r²SCAN+rVV10": 8.11, "HSE06-D3(BJ)": 8.75}, "positions_Å": "Hf1 7.92 7.56 7.77; F2 9.17 6.29 7.09; F3 6.47 6.39 8.19; F4 8.27 8.29 9.49; F5 7.05 8.70 6.50; N6 9.75 9.04 7.22; H7 9.48 9.72 6.52; H8 10.54 8.52 6.85; H9 10.07 9.55 8.03"}, {"state": "HfF₄", "formula": "HfF₄", "bonded_neighbours_Å": {"Hf1": "F5 1.89, F2 1.89, F4 1.89, F3 1.89"}, "bader_charges_e": {"Hf1": 2.78, "F5": -0.69}}]}, "run_times": ["r²SCAN+rVV10 relaxation in our DFT code, with the learned potential PET-MAD choosing the steps, 12 runs (155 to 164 atoms): 59 to 170 s each on 16 vCPUs (AMD EPYC, Intel Xeon).", "r²SCAN+rVV10 single point in our DFT code, with a search for lower electronic states, 12 runs (155 to 164 atoms): 144 to 842 s each on 16 vCPUs (AMD EPYC, Intel Xeon).", "search for low forms with the learned potential PET-MAD and D3(BJ), 3 runs (155 to 164 atoms): 2,435 to 5,680 s each on 16 vCPUs (AMD EPYC, Intel Xeon).", "search for low forms with the learned potential PET-MAD and D3(BJ), 3 runs (155 to 160 atoms): 2,916 to 3,122 s each on 32 vCPUs (AMD EPYC).", "rev-vdW-DF2 single point in our DFT code, with a search for lower electronic states, 4 runs (155 to 164 atoms): 68 to 108 s each on 16 vCPUs (AMD EPYC).", "RPBE single point in our DFT code, with a search for lower electronic states, 4 runs (155 to 164 atoms): 55 to 180 s each on 16 vCPUs (AMD EPYC, Intel Xeon).", "HSE06-D3(BJ) single point in our DFT code, with a search for lower electronic states, 2 runs (155 to 160 atoms): 26 to 29 s each on one H200.", "ωB97M-V single point in our DFT code, with a search for lower electronic states, 2 runs (155 to 160 atoms): 72 to 75 s each on one H200.", "HSE06-D3(BJ) single point in our DFT code, with a search for lower electronic states (164 atoms): 1,707 s on 16 vCPUs (Intel Xeon).", "a run of our DFT code that needed more memory (164 atoms): 3,633 s on 16 vCPUs (Intel Xeon).", "ωB97M-V single point in our DFT code, with a search for lower electronic states (164 atoms): 2,896 s on 32 vCPUs (AMD EPYC 9755).", "search for a molecule's low forms with the learned potential OrbMol-v2, 3 runs (5 to 9 atoms): 15 to 17 s each on 8 vCPUs (AMD EPYC, Intel Xeon).", "r²SCAN+rVV10 relaxation of a molecule in our DFT code, with the learned potential OrbMol-v2 choosing the steps, 3 runs (4 to 9 atoms): 15 to 30 s each on 16 vCPUs (AMD EPYC).", "r²SCAN+rVV10 single point of a molecule in our DFT code, with a search for lower electronic states, 3 runs (4 to 9 atoms): 36 to 98 s each on 8 vCPUs (AMD EPYC).", "rev-vdW-DF2 single point of a molecule in our DFT code, with a search for lower electronic states, 3 runs (4 to 9 atoms): 22 to 71 s each on 8 vCPUs (AMD EPYC).", "RPBE single point of a molecule in our DFT code, with a search for lower electronic states, 3 runs (4 to 9 atoms): 11 to 18 s each on 8 vCPUs (AMD EPYC).", "HSE06-D3(BJ) single point of a molecule in our DFT code, with a search for lower electronic states (4 atoms): 23 s on 8 vCPUs (AMD EPYC).", "ωB97M-V single point of a molecule in our DFT code, with a search for lower electronic states (4 atoms): 68 s on 8 vCPUs (AMD EPYC).", "HSE06-D3(BJ) single point in our DFT code, with a search for lower electronic states (155 atoms): 26 s on one H100.", "ωB97M-V single point in our DFT code, with a search for lower electronic states (155 atoms): 77 s on one H100.", "HSE06-D3(BJ) single point of a molecule in our DFT code, with a search for lower electronic states, 2 runs (5 to 9 atoms): 9 to 11 s each on one H200.", "ωB97M-V single point of a molecule in our DFT code, with a search for lower electronic states (9 atoms): 18 s on one H200.", "ωB97M-V single point of a molecule in our DFT code, with a search for lower electronic states (5 atoms): 17 s on one H100.", "r²SCAN+rVV10 single point of the bulk crystal in our DFT code, with a search for lower electronic states (30 atoms): 32 s on 16 vCPUs (AMD EPYC).", "rev-vdW-DF2 single point of the bulk crystal in our DFT code, with a search for lower electronic states (30 atoms): 13 s on 16 vCPUs (AMD EPYC).", "RPBE single point of the bulk crystal in our DFT code, with a search for lower electronic states (30 atoms): 12 s on 16 vCPUs (AMD EPYC).", "HSE06-D3(BJ) single point of the bulk crystal in our DFT code, with a search for lower electronic states (30 atoms): 26 s on one H200.", "ωB97M-V single point of the bulk crystal in our DFT code, with a search for lower electronic states (30 atoms): 43 s on one H200."]}